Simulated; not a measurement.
{"formula": "SrMg6Ge2", "space_group": "P4/mmm", "property": "Bader charges", "method": {"name": "r²SCAN, with Bader's analysis of the density", "program": "our DFT code", "known_error": "In our tests on over 100 crystals, our DFT code's and VASP's mean charges of an element differed by 0.01 e in the median, and by about 0.3 e at most, in perchlorates, where our DFT code's match a calculation with all the electrons."}, "notes": ["Sites are numbered by element in the order of the structure's list, and are given only where an element's atoms differ by 0.05 e or more.", "A Bader charge is not an oxidation state: in a salt it's usually smaller, and in an alloy it also counts how the atoms share the space.", "Our own script averages the atoms' charges, and gives any maximum of the density on a bond between two like atoms of a non-metal or metalloid to those atoms.", "Electrons between the atoms, as in an electride, count as an atom's unless the density has a maximum there."], "values": {"mean_charges_e": {"Sr": 1.38, "Mg": 0.56, "Ge": -2.38}, "charges_of_unlike_sites_e": {"Mg1": -1.03, "Mg2": -0.23, "Mg3": 1.16}, "mean_basin_volumes_Å3": {"Sr": 20.5, "Mg": 17.1, "Ge": 42.4}}, "structure": {"cell": {"a": 4.468, "c": 10.418}, "sites": [["Sr", "1a", 0, 0, 0], ["Mg", "1b", 0, 0, 0.5], ["Mg", "1d", 0.5, 0.5, 0.5], ["Mg", "4i", 0, 0.5, 0.2803], ["Ge", "2h", 0.5, 0.5, 0.1269]], "relaxed_in": "r²SCAN", "starting_structure": "a calculated one from the Alexandria database"}, "ground_state": {"method": "r²SCAN", "program": "our DFT code", "energy_above_hull_meV_per_atom": 51, "magnetic_order": "none"}, "run_times": {"this_property": ["Our DFT code, r²SCAN single point with Bader charges (9 atoms, 432 k-points): 18 s on 4 vCPUs (AMD EPYC)."]}}